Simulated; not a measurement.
{"material": "amorphous SiO₂/largely crystalline HfO₂ with an oxide layer of 75% Ga and 25% Y", "family": "dipole layers between amorphous silica and largely crystalline hafnia", "design": {"dopant": "Ga", "codopant": "Y", "share": 25}, "added_cations_1e14_per_cm2": {"Ga": 5.44, "Y": 1.81}, "method": "Learned potentials made this structure. NEP89 quenched the two films, and PET-MAD relaxed them, and then, with every mass set to 25 u, melted the middle of the stack at 5000 K, held it at 3200 K for 4.5 ps, cooled it to 1400 K in 9 ps and then to 100 K, and relaxed it. r²SCAN at 500 eV (PAW, Γ point, dipole correction) then relaxed it for up to 12 steps, towards 0.12 eV/Å. Atoms tagged 0 stayed where the potentials put them, and those tagged 2 moved as one body. The undoped stacks' and crystalline oxides' values were calculated beforehand in the DFT code, with the same PAW files. A threshold shift is the vacuum step of a blank, which is the same stack with a layer of HfO₂, less this stack's.", "check_against_measurements": "This method missed its check: for six elements, differences between mean shifts were 0.32 V off, where 0.25 was allowed and predicting no change gives 0.44. That supports a large change's direction, and not its size. The other quantities are unchecked. No measured shift was compared for Ga. Measured with Y alone, in other stacks: −0.14 V for 0.1 nm of its oxide, and −0.22 V for 0.7 nm (Zheng et al., IEEE Transactions on Electron Devices, 2022).", "limits": "There is no silicon channel, gate metal or fixed charge, and the layer was put at the interface by hand. The potentials have no explicit long-range electrostatics. PET-MAD's energies favour large dipoles more than r²SCAN's do, so it probably exaggerates differences between layers. The slab's free faces can set its gap. The melt's height is fixed by an assumed volume for each oxide, which the added thickness mostly repeats.", "note": "This is one small glass. Its step scatters from glass to glass by 0.6 to 1.2 V, depending on the layer, so only the mean of many is a prediction. A state's shares are as the DFT code divides it among the atoms, and another division would give other shares.", "zero_of_the_shifts": "The blank only adds HfO₂ to HfO₂, which should shift nothing, yet its vacuum step lies 0.26 ± 0.05 V from that of the stack with no layer, for an unknown cause. So the zero of these shifts is unsure by about that much, and those from the blank were mostly more negative than the measured ones. This layer's mean shift is negative from the blank and positive from the stack with no layer, so the calculation doesn't show which way it moves a threshold.", "threshold_shift_of_all_cells_V": {"mean": -0.03, "standard_error": 0.063, "cells": 128, "mean_from_the_stack_with_no_layer": 0.234}, "r2SCAN": {"vacuum_step_hafnia_less_silica_eV": -0.366, "slab_gap_eV": 3.909, "highest_filled_state_shares": {"O": 0.95, "Si": 0.0, "Hf": 0.05, "Y": 0.0, "Ga": 0.0}, "lowest_empty_state_shares": {"O": 0.62, "Si": 0.1, "Hf": 0.04, "Y": 0.02, "Ga": 0.21}, "threshold_shift_V": -1.26, "largest_force_left_eV_per_angstrom": 0.112, "dopants": {"Ga": {"effective_coordination_number": 3.94, "oxygen_bond_angstrom": 1.853, "share_of_its_oxygens_on_Si": 0.45, "share_of_its_oxygens_on_Hf": 0.5}, "Y": {"effective_coordination_number": 5.12, "oxygen_bond_angstrom": 2.257, "share_of_its_oxygens_on_Si": 0.64, "share_of_its_oxygens_on_Hf": 0.45}}, "Si_O_Si_bridges": 40, "oxygens_on_one_Si": 16, "O_O_bonds": 0}, "structure_from_the_learned_potentials": {"cell_angstrom": [10.5, 10.5, 29.0], "elements": "O Si O O O O O O O O O O O Si Si Si O O Si Si O O O O Si Si O Si Si O Si O Si O O O O Si O Si Si O O O Si O O O O O Si O O O O O O O Si O Si O Si O O Si Si Si Si O O O O Hf O O O Hf O O O Hf O O Hf O O Hf Hf O O Hf O O O O Hf O O O O Hf Hf O Hf O Hf Hf O Hf O O O Hf O O Hf O O Hf O O O Hf Hf O Hf O O O O Hf Hf O O Hf O O O O O Hf O O Y O O O Ga O Ga O O Ga Ga O O O Ga O Ga O O Y", "tags": "10011000111011110011001000001110011011000111110101101001111000011100110012112122211122112221111112212122222121121222112122112111221221122111222111111111111111111111", "positions_angstrom": [[7.892, 6.806, 12.588], [8.002, 7.991, 6.226], [7.133, 3.147, 7.597], [7.87, 6.478, 9.576], [3.16, 8.031, 10.037], [8.863, 3.274, 5.69], [6.727, 7.056, 5.84], [1.797, 2.548, 8.676], [10.43, 6.53, 11.881], [3.207, 5.209, 14.057], [4.949, 7.293, 12.781], [3.029, 1.208, 6.762], [9.585, 8.597, 13.25], [4.483, 0.924, 11.81], [0.222, 3.817, 14.273], [2.356, 8.108, 15.394], [7.755, 9.486, 5.565], [6.931, 1.698, 5.34], [6.561, 2.905, 11.139], [1.524, 0.65, 11.195], [6.109, 5.636, 7.972], [7.339, 0.576, 7.701], [0.386, 1.637, 10.642], [2.779, 5.827, 8.578], [5.842, 5.8, 6.385], [6.678, 1.872, 8.468], [9.803, 2.257, 8.145], [6.895, 0.259, 6.142], [3.512, 9.556, 9.747], [0.828, 7.819, 15.932], [4.122, 5.624, 15.352], [10.271, 7.116, 8.358], [10.006, 3.238, 6.827], [0.902, 10.222, 12.332], [5.012, 2.439, 11.43], [5.298, 10.439, 6.144], [6.627, 4.363, 10.46], [8.314, 1.872, 13.521], [10.113, 4.796, 7.272], [2.876, 5.554, 6.978], [8.895, 7.682, 9.016], [7.132, 1.897, 10.001], [9.44, 2.936, 13.918], [4.587, 10.262, 10.718], [9.194, 7.54, 11.972], [1.283, 2.836, 15.11], [8.03, 8.326, 7.811], [2.653, 5.852, 11.274], [1.516, 6.285, 6.393], [5.2, 0.37, 13.096], [10.112, 10.153, 13.296], [4.183, 9.732, 8.31], [8.959, 0.62, 12.7], [0.881, 2.665, 6.178], [4.234, 6.1, 6.255], [9.141, 8.366, 10.503], [2.846, 1.369, 11.947], [2.112, 10.343, 9.934], [3.448, 6.454, 9.927], [3.01, 3.944, 6.785], [10.464, 6.344, 6.934], [6.355, 4.455, 5.57], [4.367, 0.51, 7.348], [1.119, 3.95, 12.863], [0.155, 4.145, 10.018], [6.457, 5.703, 9.543], [2.219, 2.569, 7.096], [7.271, 3.165, 5.984], [0.343, 2.679, 9.395], [5.038, 6.289, 10.102], [9.401, 7.14, 5.928], [5.075, 1.674, 8.25], [0.462, 7.127, 19.866], [9.227, 10.182, 23.232], [1.95, 9.42, 19.2], [8.578, 9.221, 16.595], [5.727, 8.718, 21.838], [9.046, 6.162, 19.474], [2.227, 0.941, 21.652], [2.228, 3.466, 21.84], [7.478, 0.975, 23.607], [6.674, 8.717, 16.832], [3.977, 0.263, 18.624], [9.497, 7.068, 17.736], [7.476, 7.6, 22.128], [3.976, 6.226, 23.599], [6.044, 9.527, 18.687], [3.72, 3.434, 18.316], [2.228, 10.183, 23.233], [3.978, 9.034, 23.659], [9.225, 0.936, 21.649], [5.902, 0.996, 19.181], [5.518, 2.655, 17.857], [9.783, 2.389, 17.29], [10.322, 5.204, 14.917], [7.498, 7.392, 20.016], [7.954, 3.208, 18.272], [3.978, 0.976, 23.603], [2.228, 8.716, 21.841], [7.171, 7.51, 15.238], [5.728, 6.192, 21.646], [2.354, 6.12, 19.561], [3.977, 2.351, 22.132], [9.227, 3.461, 21.843], [5.727, 4.935, 23.228], [7.474, 3.786, 23.658], [3.976, 7.602, 22.13], [1.593, 0.902, 16.055], [7.476, 9.034, 23.655], [3.885, 8.808, 18.269], [3.851, 2.249, 19.99], [0.478, 3.783, 23.658], [1.826, 4.449, 18.593], [5.728, 10.184, 23.232], [9.229, 8.713, 21.84], [0.474, 6.224, 23.608], [0.614, 8.406, 17.934], [3.982, 7.572, 19.981], [9.231, 6.185, 21.647], [2.236, 0.843, 19.58], [2.222, 6.19, 21.649], [3.978, 3.785, 23.658], [7.209, 5.057, 19.009], [8.933, 0.67, 16.495], [0.477, 7.596, 22.133], [9.579, 4.282, 19.03], [5.799, 6.358, 19.489], [7.746, 1.255, 14.905], [0.478, 9.032, 23.66], [7.477, 6.227, 23.599], [3.133, 1.012, 14.867], [2.227, 4.934, 23.231], [7.476, 2.348, 22.133], [2.35, 7.288, 17.986], [5.663, 5.42, 14.844], [0.478, 2.348, 22.132], [5.727, 3.468, 21.838], [4.085, 4.488, 16.516], [7.337, 2.708, 12.525], [7.264, 2.302, 20.003], [5.73, 0.942, 21.651], [9.227, 4.933, 23.232], [0.475, 0.973, 23.604], [7.525, 1.091, 17.805], [9.338, 7.024, 15.401], [4.179, 5.046, 19.42], [5.112, 2.61, 14.742], [2.175, 2.012, 17.725], [5.938, 3.717, 15.892], [7.567, 3.954, 16.482], [6.407, 6.856, 13.696], [2.295, 8.077, 13.783], [2.674, 9.407, 16.389], [0.48, 3.158, 18.493], [3.256, 6.772, 12.912], [3.608, 7.092, 15.759], [0.683, 2.077, 19.966], [5.474, 9.938, 15.978], [0.818, 5.064, 11.415], [5.418, 7.31, 17.737], [5.022, 0.75, 14.856], [0.299, 10.382, 17.387], [0.01, 0.187, 14.802], [3.053, 2.956, 13.742]]}, "structure_after_r2SCAN": {"cell_angstrom": [10.5, 10.5, 29.0], "elements": "O Si O O O O O O O O O O O Si Si Si O O Si Si O O O O Si Si O Si Si O Si O Si O O O O Si O Si Si O O O Si O O O O O Si O O O O O O O Si O Si O Si O O Si Si Si Si O O O O Hf O O O Hf O O O Hf O O Hf O O Hf Hf O O Hf O O O O Hf O O O O Hf Hf O Hf O Hf Hf O Hf O O O Hf O O Hf O O Hf O O O Hf Hf O Hf O O O O Hf Hf O O Hf O O O O O Hf O O Y O O O Ga O Ga O O Ga Ga O O O Ga O Ga O O Y", "tags": "10011000111011110011001000001110011011000111110101101001111000011100110012112122211122112221111112212122222121121222112122112111221221122111222111111111111111111111", "positions_angstrom": [[7.829, 6.928, 12.55], [8.002, 7.991, 6.226], [7.133, 3.147, 7.597], [7.876, 6.483, 9.579], [3.116, 8.068, 10.002], [8.863, 3.274, 5.69], [6.727, 7.056, 5.84], [1.797, 2.548, 8.676], [10.366, 6.607, 11.816], [3.163, 5.38, 13.909], [4.881, 7.497, 12.679], [3.029, 1.208, 6.762], [9.532, 8.692, 13.197], [4.441, 0.968, 11.783], [0.161, 3.922, 14.135], [2.229, 8.293, 15.221], [7.755, 9.486, 5.565], [6.931, 1.698, 5.34], [6.505, 2.94, 11.098], [1.496, 0.71, 11.162], [6.109, 5.636, 7.972], [7.339, 0.576, 7.701], [0.357, 1.704, 10.63], [2.779, 5.827, 8.578], [5.842, 5.8, 6.385], [6.678, 1.872, 8.468], [9.803, 2.257, 8.145], [6.895, 0.259, 6.142], [3.485, 9.593, 9.741], [0.7, 8.027, 15.751], [4.044, 5.836, 15.212], [10.271, 7.116, 8.358], [10.006, 3.238, 6.827], [0.836, 10.277, 12.264], [4.953, 2.475, 11.34], [5.298, 10.439, 6.144], [6.574, 4.395, 10.427], [8.254, 1.95, 13.449], [10.113, 4.796, 7.272], [2.876, 5.554, 6.978], [8.895, 7.682, 9.016], [7.122, 1.919, 9.997], [9.395, 3.011, 13.805], [4.557, 10.27, 10.729], [9.146, 7.633, 11.933], [1.231, 2.98, 14.976], [8.03, 8.326, 7.811], [2.617, 5.917, 11.221], [1.516, 6.285, 6.393], [5.186, 0.475, 13.072], [10.044, 10.252, 13.224], [4.183, 9.732, 8.31], [8.878, 0.695, 12.615], [0.881, 2.665, 6.178], [4.234, 6.1, 6.255], [9.104, 8.441, 10.458], [2.812, 1.416, 11.914], [2.091, 10.395, 9.905], [3.441, 6.498, 9.9], [3.01, 3.944, 6.785], [10.464, 6.344, 6.934], [6.355, 4.455, 5.57], [4.367, 0.51, 7.348], [1.075, 4.035, 12.742], [0.152, 4.21, 9.946], [6.444, 5.744, 9.536], [2.219, 2.569, 7.096], [7.271, 3.165, 5.984], [0.337, 2.725, 9.379], [5.032, 6.362, 10.074], [9.401, 7.14, 5.928], [5.075, 1.674, 8.25], [0.36, 7.398, 19.675], [9.134, 10.434, 23.03], [1.883, 9.638, 19.008], [8.574, 9.412, 16.69], [5.634, 8.971, 21.637], [8.952, 6.374, 19.301], [2.134, 1.194, 21.45], [2.135, 3.719, 21.639], [7.385, 1.228, 23.406], [6.636, 8.952, 16.779], [3.858, 0.527, 18.352], [9.452, 7.166, 17.538], [7.384, 7.852, 21.927], [3.883, 6.478, 23.398], [5.914, 9.765, 18.602], [3.606, 3.679, 18.159], [2.135, 10.436, 23.032], [3.886, 9.286, 23.458], [9.132, 1.188, 21.447], [5.776, 1.245, 19.022], [5.421, 2.922, 17.649], [9.696, 2.622, 17.128], [10.266, 5.316, 14.762], [7.413, 7.633, 19.8], [7.874, 3.449, 18.109], [3.885, 1.228, 23.402], [2.135, 8.969, 21.639], [7.13, 7.81, 15.132], [5.635, 6.445, 21.445], [2.269, 6.393, 19.365], [3.884, 2.603, 21.931], [9.134, 3.714, 21.642], [5.635, 5.188, 23.027], [7.381, 4.038, 23.457], [3.883, 7.854, 21.928], [1.544, 1.101, 15.914], [7.383, 9.286, 23.454], [3.794, 9.064, 18.043], [3.786, 2.459, 19.791], [0.386, 4.035, 23.457], [1.728, 4.715, 18.415], [5.635, 10.437, 23.03], [9.136, 8.965, 21.639], [0.382, 6.476, 23.407], [0.487, 8.635, 17.762], [3.893, 7.816, 19.772], [9.138, 6.438, 21.446], [2.129, 1.064, 19.381], [2.129, 6.442, 21.448], [3.885, 4.037, 23.456], [7.121, 5.292, 18.824], [8.886, 0.865, 16.44], [0.384, 7.849, 21.932], [9.492, 4.496, 18.882], [5.709, 6.592, 19.31], [7.673, 1.343, 14.827], [0.385, 9.285, 23.458], [7.384, 6.479, 23.398], [3.143, 1.253, 14.805], [2.134, 5.186, 23.03], [7.383, 2.601, 21.932], [2.234, 7.538, 17.779], [5.601, 5.671, 14.764], [0.385, 2.6, 21.931], [5.634, 3.72, 21.636], [3.955, 4.682, 16.344], [7.262, 2.794, 12.487], [7.147, 2.56, 19.813], [5.637, 1.194, 21.45], [9.135, 5.186, 23.03], [0.382, 1.226, 23.402], [7.416, 1.315, 17.658], [9.25, 7.099, 15.29], [4.078, 5.292, 19.235], [5.111, 2.82, 14.593], [2.074, 2.278, 17.562], [5.842, 3.914, 15.822], [7.508, 4.189, 16.309], [6.327, 7.096, 13.639], [2.184, 8.234, 13.61], [2.547, 9.613, 16.171], [0.404, 3.408, 18.308], [3.194, 6.945, 12.798], [3.493, 7.296, 15.595], [0.596, 2.318, 19.773], [5.354, 10.128, 15.96], [0.788, 5.173, 11.327], [5.344, 7.544, 17.556], [5.024, 0.964, 14.808], [0.269, 10.655, 17.296], [-0.053, 0.332, 14.703], [3.037, 3.129, 13.636]]}, "run_times": ["melt and quench of 2 cells with the learned potential PET-MAD, 64 runs (164 atoms): 2,656 to 9,174 s each on 4 vCPUs (AMD EPYC, Intel Xeon).", "r²SCAN relaxation, 128 runs (164 atoms): 116 to 869 s each on 16 vCPUs (AMD EPYC, Intel Xeon).", "HSE06 single point, 4 runs (164 atoms): 796 to 1,583 s each on 16 vCPUs (Intel Xeon)."]}